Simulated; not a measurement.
{"formula": "K2ReH9", "space_group": "P-62m", "property": "Seebeck coefficient against doping and temperature", "of": {"carriers": "electrons"}, "method": {"name": "Boltzmann equation at a constant relaxation time, on r²SCAN's bands with spin–orbit coupling", "program": "The DFT code and BoltzTraP2 26.3.1", "known_error": "In our only tests with gaps over 1 eV in r²SCAN, on three oxides and TiCoSb, whose gaps reach 2.2 eV, it fell short of all 14 measured coefficients, typically by a third. Our checks add no k-points between the lines that a note describes, so a value can occasionally be off by several times what they show, above all where many bands cross near an edge, as in a supercell."}, "notes": ["Each mass is that of one parabolic band with as many electrons and the same conductivity or Seebeck coefficient.", "The values without an axis are for grains of all orientations side by side.", "While one sign of carrier conducts, the coefficient depends on how the relaxation time changes with energy, and not on its length. The second set of values has scattering in proportion to the density of states, which in doped crystals missed measurements by more, nearly always falling short, and sometimes had the wrong sign.", "Doping only moves the Fermi level in the static crystal's bands, which is crude at 10²¹ per cm³. Phonon drag and polarons are left out, and whether the crystal can be so doped or so heated isn't calculated.", "The remaining notes are on the crystal's structure and ground state.", "The gap in r²SCAN is typically 20 to 30% too narrow, by our tests.", "With spin–orbit coupling a gap in r²SCAN is usually too narrow, so it needn't be nearer the real one than the gap without."], "caution": "Some of these results are doubtful; see the notes after them.", "structure": {"cell": {"a": 9.508, "c": 5.516}, "sites": [["K", "3f", 0.408, 0, 0], ["K", "3g", 0.7372, 0, 0.5], ["Re", "1a", 0, 0, 0], ["Re", "2d", "1/3", "2/3", 0.5], ["H", "3f", 0.8241, 0, 0], ["H", "6i", 0.1271, 0, 0.2155], ["H", "6k", 0.1435, 0.51, 0.5], ["H", "12l", 0.2228, 0.6909, 0.2786]], "relaxed_in": "r²SCAN", "starting_structure": "a measured one from the Crystallography Open Database"}, "values": {"net_doping_per_cm3": [1e+18, 1e+19, 1e+20, 1e+21], "seebeck_coefficient_microvolt_per_K": {"300 K": [-766, -568, -369, -170], "600 K": [-807, -609, -410, -208], "900 K": [-824, -626, -427, -225]}, "seebeck_coefficient_with_scattering_by_density_of_states_microvolt_per_K": {"300 K": [-758, -559, -361, -164], "600 K": [-812, -614, -415, -216], "900 K": [-840, -641, -443, -243]}, "seebeck_coefficient_by_axis_microvolt_per_K": {"a": {"300 K": [-765, -567, -368, -169], "600 K": [-806, -608, -409, -208], "900 K": [-823, -624, -425, -224]}, "c": {"300 K": [-769, -571, -372, -171], "600 K": [-808, -610, -411, -209], "900 K": [-827, -629, -430, -229]}}, "conductivity_over_relaxation_time_1e18_per_ohm_m_s": {"300 K": [0.0067, 0.067, 0.67, 6.7], "600 K": [0.006, 0.06, 0.6, 5.8], "900 K": [0.0052, 0.052, 0.52, 5.0]}, "conductivity_over_relaxation_time_by_axis_1e18_per_ohm_m_s": {"a": {"300 K": [0.0068, 0.068, 0.69, 6.8], "600 K": [0.0061, 0.061, 0.61, 5.9], "900 K": [0.0053, 0.052, 0.52, 5.0]}, "c": {"300 K": [0.0064, 0.064, 0.64, 6.5], "600 K": [0.0058, 0.058, 0.58, 5.6], "900 K": [0.0051, 0.051, 0.51, 4.9]}}, "fermi_level_above_the_conduction_band_bottom_eV": {"300 K": [-0.17, -0.11, -0.05, 0.02], "600 K": [-0.39, -0.27, -0.15, -0.02], "900 K": [-0.62, -0.44, -0.26, -0.07]}, "conductivity_mass_in_electron_masses": {"300 K": [4.2, 4.2, 4.2, 4.2], "600 K": [4.7, 4.7, 4.7, 4.9], "900 K": [5.4, 5.4, 5.4, 5.6]}, "seebeck_mass_in_electron_masses": {"300 K": [8.3, 8.3, 8.2, 7.3], "600 K": [5.7, 5.7, 5.6, 5.2], "900 K": [4.3, 4.3, 4.3, 4.0]}, "highest_power_factor_over_relaxation_time_1e10_W_per_m_K2_s": {"300 K": 19, "600 K": 25, "900 K": 25}, "doping_at_that_power_factor_per_cm3": {"300 K": 9e+20, "600 K": 1e+21, "900 K": 1e+21}, "seebeck_coefficient_at_that_power_factor_microvolt_per_K": {"300 K": -176, "600 K": -208, "900 K": -225}, "gap_of_these_bands_eV": 5.55}, "ground_state": {"method": "r²SCAN", "program": "dft", "energy_above_hull_meV_per_atom": 0, "magnetic_order": "none"}, "notes_on_the_results": {"notes": ["The bands have a gap of 5.55 eV, against a gap of 5.66 eV without spin–orbit coupling.", "Within 0.3 eV of their bottom, the conduction bands have minima at K (one valley), at K (2 valleys, 0.01 eV higher), at K (2 valleys, 0.05 eV higher), at A (one valley, in one spin–orbit branch, 0.17 eV higher) and further off at other points. Valleys with a barrier of under 15 meV between them count as one. Where the coupling parts the spins, a valley that is named for a point may lie beside it. Where two bands cross, the interpolation can make the crossing look like a valley.", "The sums count the calculated bands' states within 1.2 eV of the band edges, with BoltzTraP2's limit on the Fermi function's argument (fd._FD_XMAX) set to 60. For the second set, our script finds the mean squared velocity at each energy in bins of 0.005 meV, on up to eight randomly shifted k-meshes.", "BoltzTraP2 interpolated the bands from 143 k-points that symmetry leaves distinct, and misses further points near the edges by about 1 meV. The crystal's lattice planes lie up to 8.2 Å apart, so each k-point near a band edge was put on a line of 16 across the zone, at right angles to those planes. As a check, the sums were repeated with lines of half as many, with other random shifts. That changes the given tables of Seebeck coefficients and conductivities by 1% or less, with a coefficient's size taken as at least 86 μV/K and at most 500.", "The highest power factor is sought among the dopings of 10¹⁷ to 10²¹ per cm³ that give the coefficient the carriers' own sign, and leave the Fermi level within 0.5 eV of the gap. At 600 and 900 K it is still rising at one of those limits."]}, "run_times": {"this_property": ["r²SCAN+SOC single point with band energies, 2 runs (36 atoms, 36 k-points): 24 s (bands at 16 k-points) and 55 s (bands at 66 k-points) on 16 vCPUs (AMD EPYC).", "r²SCAN+SOC single point with band energies (36 atoms, 36 k-points, bands at 107 k-points): 3.3 min on 16 vCPUs (Intel Xeon).", "BoltzTraP2, band interpolation and Boltzmann transport, 2 runs (36 atoms, 42 bands): 37 s (65 irreducible k-points) and 44 s (143 irreducible k-points) on 4 vCPUs (AMD EPYC).", "BoltzTraP2, band interpolation and search for valleys (36 atoms, 42 bands, 42 irreducible k-points): 2 s on 4 vCPUs (Intel Xeon).", "Together these used 79 vCPU-minutes."]}}